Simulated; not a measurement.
{"formula": "Rb2HgZn3F12", "space_group": "P2_1/m", "property": "band gap", "method": {"name": "HSE06, without phonons or spin–orbit coupling", "program": "dft", "known_error": "In our tests HSE06 and r²SCAN disagreed on which magnets are half-metals, as on Co₂MnSi and Co₂FeSi, and we have no test of one spin's gap against measurement."}, "notes": ["HSE06 exaggerates a metal's splitting of the spins, and can make a half-metal of one that really has no such gap, or no moments.", "The calculation keeps the crystal's symmetry, so it could miss a gap that needs orbitals or charges to order, or atoms to pair.", "The remaining notes are on the crystal's structure and ground state.", "Without a U, r²SCAN can turn an insulating oxide or halide with moments into a metal.", "r²SCAN can give a metal moments that are too large, or that the real one lacks, and can choose the wrong order."], "values": {"band_gap_eV": 0.0, "gap_of_one_spin_eV": 5.36, "sizes_of_the_largest_moments_within_atomic_spheres_μB": {"Hg": 0.31, "F": 0.19, "Zn": 0.18}}, "structure": {"cell": {"a": 7.193, "b": 7.365, "c": 10.202, "beta": 91.15}, "sites": [["Rb", "2e", 0.006, 0.25, 0.3614], ["Rb", "2e", 0.4937, 0.25, 0.132], ["Hg", "2e", 0.7182, 0.25, 0.7817], ["Zn", "2a", 0, 0, 0], ["Zn", "2d", 0.5, 0, 0.5], ["Zn", "2e", 0.188, 0.25, 0.7183], ["F", "2e", 0.0452, 0.25, 0.0589], ["F", "2e", 0.4016, 0.25, 0.8297], ["F", "2e", 0.5535, 0.25, 0.4549], ["F", "2e", 0.9557, 0.25, 0.6252], ["F", "4f", 0.0762, 0.0517, 0.8238], ["F", "4f", 0.2674, 0.5587, 0.0593], ["F", "4f", 0.2799, 0.0613, 0.5976], ["F", "4f", 0.3409, 0.5109, 0.3331]], "relaxed_in": "r²SCAN", "starting_structure": "a calculated one from the Alexandria database"}, "ground_state": {"method": "r²SCAN", "program": "dft", "energy_above_hull_meV_per_atom": 10, "band_gap_eV": 0.0, "band_gap_with_spin_orbit_eV": 0.0, "magnetic_order": "ferromagnetic"}, "notes_on_the_results": {"notes": ["It is a half-metal in HSE06: the majority spin has a gap of 5.36 eV, with the Fermi level about 0.5 eV above the gap's lower edge.", "In r²SCAN it is a half-metal too.", "The remaining notes are on the crystal's structure and ground state.", "The crystal's relaxation began in space group R-3m with 18 atoms in the primitive cell, and didn't keep that symmetry.", "The ground state's Fermi level lies about 0.5 eV below a gap of about 3.7 eV, with 4 holes between them for every 36 atoms."]}, "run_times": {"this_property": ["HSE06 single point with band energies (36 atoms, 36 k-points, bands at 15 k-points, spin-polarised): 2.3 min on 32 vCPUs (AMD EPYC)."]}}